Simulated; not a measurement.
{"formula": "YZn2Al3", "space_group": "C2/m", "property": "optical response and colour of a metal", "method": {"name": "r²SCAN", "program": "dft", "known_error": "In our tests on 21 metals, its reflectance near 633 nm missed the measured one by 4 percentage points in the median, but by 19 to 28 in copper, TiN and AuAl₂, and in an earlier test by 38 in VN."}, "notes": ["The spectrum is that of independent particles, without local fields or spin–orbit coupling. The free electrons' damping isn't calculated, but taken as 0.1 eV. The transitions between bands are smeared by 0.1 eV, and their lifetimes, which would smooth peaks and dips, are left out.", "A reflectance is a flat surface's at normal incidence, and the colour is that of its mirror reflection in daylight. They and ε are means over polarisations. The film is free-standing and has that mean ε, and the sunlight is AM1.5G. The sphere is far smaller than the wavelength, and a value for a range is a mean over photon energy. The dip is the lowest clear local minimum from 390 to 750 nm, and its place is only rough.", "The lowest plasmon is taken as the first energy at which ε₁ rises through zero with an ε₂ under 2, or under 5 if that zero is sharp. The strongest peak of energy loss can lie far higher. Over 8 eV ε₁ often grazes zero, so the plasmon can be many eV wide, and another zero could have counted. Its energy hasn't been tested against measurement."], "structure": {"cell": {"a": 15.465, "b": 4.313, "c": 6.693, "beta": 106.52}, "sites": [["Y", "4i", 0.117, 0, 0.1861], ["Zn", "4i", 0.236, 0, 0.6611], ["Zn", "4i", 0.4763, 0, 0.162], ["Al", "4i", 0.0674, 0, 0.6856], ["Al", "4i", 0.3035, 0, 0.0761], ["Al", "4i", 0.3756, 0, 0.4933]], "relaxed_in": "r²SCAN", "starting_structure": "a calculated one from the Alexandria database"}, "values": {"unscreened_plasma_energy_of_free_electrons_eV": 4.6, "least_unscreened_plasma_energy_over_polarisations_eV": 3.49, "polarisation_of_plasmon_and_onset": "in the direction in which the crystal conducts best", "lowest_plasmon_eV": 14.4, "interband_onset_eV": null, "reflectance_percent": {"450 nm": 67, "550 nm": 65, "633 nm": 65, "650 nm": 65}, "permittivity_at_633_nm": {"ε1": -6.9, "ε2": 33}, "dip_in_reflectance": {"wavelength_nm": 630, "reflectance_percent": 65}, "interband_ε2": {"0.5 eV": 77, "0.75 eV": 59, "1 eV": 53, "1.25 eV": 51, "1.5 eV": 43, "2 eV": 33, "3 eV": 20, "5 eV": 5.1}, "plasmonic_quality_−ε1/ε2_at_633_nm": 0.21, "colour_CIELAB": {"L*": 85, "a*": 0, "b*": -2, "C*": 2}, "sunlight_absorbed_by_an_opaque_piece_percent": 31, "daylight_through_a_10_nm_film_percent": 13, "width_of_hyperbolic_range_eV": 0.0, "absorption_of_a_small_sphere_in_water_um2_per_um3": {"400 to 700 nm": 9.0, "700 to 1350 nm": 3.1}, "mean_interband_ε2_from_800_to_2500_nm": 55}, "ground_state": {"method": "r²SCAN", "program": "dft", "energy_above_hull_meV_per_atom": 110, "magnetic_order": "none"}, "notes_on_the_results": {"notes": ["The free electrons' plasma energy is 4.60 eV (5.1 at 44° from a, 5.0 along b and 3.5 at 28° from c). The plasmon is given for light polarised in the direction in which the crystal conducts best. With the transitions between bands, the lowest plasmon lies at 14.40 eV, where that polarisation's ε₁ rises through zero and ε₂, with the free electrons' part, is 0.27.", "For light polarised in the direction in which the crystal conducts best, the ε₂ of the transitions between bands is already over 1 at 0.3 eV, the lowest energy that is looked at, so no onset is given. A clear window, in which it stays under 1 just above the plasmon, is looked for only where the plasmon lies under 5 eV.", "At 633 nm, depending on the polarisation, the reflectance runs from 63 to 66%, a contrast of 3 points.", "The absorption of a small sphere of it in water has no strong, clear peak between 0.5 and 5 eV, but rises to 73 μm² per μm³ by 5 eV. The sphere's plasmon needs ε₁ near −3.5 and a small ε₂.", "From 0.54 eV to 1.46 eV, ε₁ is negative for one polarisation and positive for another. But to count as hyperbolic it has to be larger in size than ε₂ in both, and no such range is 0.05 eV wide. Within that stretch it comes nearest at 0.92 eV, where ε is −20 + 58i along b and 17 + 54i at 25° from c."]}, "run_times": {"this_property": ["r²SCAN single point with independent-particle optics (12 atoms, 336 k-points, 118 bands, k·p interpolation between the k-points): 43 s on 16 vCPUs (AMD EPYC)."]}}